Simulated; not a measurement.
{"formula": "La2NiRh3Ge4", "space_group": "P-4m2", "property": "magnetic moments under pressure", "method": {"name": "r²SCAN, from cells of slightly less and more volume with the shape and atoms relaxed, at 0 K", "program": "dft", "known_error": "In our tests of r²SCAN on three strongly magnetic metals, the net moment's fall with pressure was within 12% of the measured one in two of them, but three times too small in YFe₂, and in 29 crystals whose d ln m/d ln V was 1 or more, another meta-GGA found no magnetic order in half, and typically differed by a factor of two in the rest."}, "caution": "Some of these results are doubtful; see the notes after them.", "structure": {"cell": {"a": 4.299, "c": 9.954}, "sites": [["La", "2g", 0, 0.5, 0.2516], ["Ni", "1a", 0, 0, 0], ["Rh", "1b", 0.5, 0.5, 0], ["Rh", "2g", 0, 0.5, 0.6269], ["Ge", "1c", 0.5, 0.5, 0.5], ["Ge", "1d", 0, 0, 0.5], ["Ge", "2g", 0, 0.5, 0.876]], "relaxed_in": "r²SCAN", "starting_structure": "a calculated one from the Alexandria database"}, "values": {"log_moment_slope_with_log_volume": 2.25, "hydrostatic_bulk_modulus_GPa": 133}, "ground_state": {"method": "r²SCAN", "program": "dft", "energy_above_hull_meV_per_atom": 71, "magnetic_order": "antiferromagnetic", "kind_of_order_is_decided_in_this_method": false}, "notes_on_the_results": {"notes": ["With 2% less and more volume (steps of 0.02 in ln V), and the shape and atoms relaxed, in the same magnetic order, the pressure changes by +2.78 and −2.53 GPa, which is a bulk modulus of 133 GPa. Each 1% of volume changes a by 0.36% and c by 0.28%.", "The integral of the spin density's size, which is 0.10 μB per atom, changes by −4.35% when squeezed and by +4.67% when stretched, so d ln m/d ln V is 2.25.", "Its elastic constants didn't settle whether the structure is mechanically stable, and these results are for it with its symmetry kept.", "The remaining notes are on the crystal's structure and ground state.", "The magnetic order is undecided, since the lowest states are too close to rank with confidence. DFT often gives a metal weak moments that the real one lacks, so this one's may not be real."]}, "run_times": {"this_property": ["r²SCAN relaxation in a fixed cell, 5 runs (20 atoms, 256 k-points, spin-polarised): from 72 s (3 steps) to 2.2 min (2 steps) on 16 vCPUs, summing to 8.2 min."]}}